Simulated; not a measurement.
{"formula": "MnVTe3", "space_group": "P2_1/m", "property": "band gap", "method": {"name": "HSE06, without phonons or spin–orbit coupling", "program": "dft", "known_error": "In our tests HSE06 left no gap in two magnets that are measured to have one of about 1 eV or more."}, "notes": ["The calculation keeps the crystal's symmetry, so it could miss a gap that needs orbitals or charges to order, or atoms to pair.", "The remaining notes are on the crystal's structure and ground state.", "r²SCAN+rVV10 can give a metal moments that are too large, or that the real one lacks, and can choose the wrong order."], "structure": {"cell": {"a": 6.716, "b": 3.937, "c": 9.772, "beta": 101.98}, "sites": [["Mn", "2e", 0.1298, 0.25, 0.1614], ["V", "2e", 0.2958, 0.25, 0.5038], ["Te", "2e", 0.5351, 0.25, 0.3162], ["Te", "2e", 0.7505, 0.25, 0.999], ["Te", "2e", 0.964, 0.25, 0.6473]], "relaxed_in": "r²SCAN+rVV10", "starting_structure": "a calculated one, made by putting other elements into a structure from the Materials Project or the Crystallography Open Database and relaxing it with the learned potential PET-OMat"}, "values": {"band_gap_eV": 0.0}, "ground_state": {"method": "r²SCAN+rVV10", "program": "dft", "energy_above_hull_meV_per_atom": 39, "band_gap_eV": 0.0, "band_gap_with_spin_orbit_eV": 0.0, "magnetic_order": "ferromagnetic"}, "notes_on_the_results": {"notes": ["It isn't counted as a half-metal in HSE06: the minority spin has a gap of 1.09 eV, but the Fermi level lies at or beyond its lower edge."]}, "run_times": {"this_property": ["HSE06 single point with band energies, 2 runs (10 atoms, 72 k-points, bands at 12 k-points, spin-polarised): 70 to 96 s each on 16 vCPUs (AMD EPYC).", "PBEsol+U single point, 4 runs (10 atoms, 12 k-points, spin-polarised): 5 to 13 s each on 4 vCPUs, summing to 42 s.", "PBEsol+U search for the lowest filling of the orbitals (10 atoms, 12 k-points, spin-polarised, light settings): 26 s on 4 vCPUs (Intel Xeon 6975P-C).", "Together these used 49 vCPU-minutes."]}}